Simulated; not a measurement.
{"formula": "AgGa5Se8", "space_group": "P-42m", "property": "relaxed structure and formation energy", "method": {"name": "r²SCAN+rVV10", "program": "dft", "known_error": "On compounds with a large volume per atom in our tests, it missed measured formation enthalpies by 0.06 eV per atom and volumes by 1.7% on average. Its competing phases and elements may have used any of our builds. Put on one zero, their energies agreed within 0.13 meV per atom in nine of ten, but about one magnetic run in fifty ended in another state."}, "notes": ["A learned potential took the relaxation's first steps, and DFT finished it. No distortion of lower symmetry was looked for, except any that an order of spins or orbitals brings, so the crystal may be unstable against one.", "The hull is built from a list of measured and predicted phases of these elements, in the same method. Most of those were relaxed by a learned potential and then loosely by DFT, which in a few left the potential's cell as it was.", "In our tests the cohesive energies of 22 transition metals missed by 0.4 eV per atom on average, and a compound carries its elements' errors in proportion.", "A label such as Ga1 counts that element's sites, in the structure's order.", "The formation energy is relative to fcc Ag, α-Ga and trigonal Se.", "r²SCAN+rVV10 puts Cu's and Ag's filled d levels too high, so such a compound's gap is typically 0.6 to 1.1 eV too narrow, and can close."], "structure": {"cell": {"a": 5.449, "c": 11.534}, "sites": [["Ag", "1a", 0, 0, 0], ["Ga", "1b", 0.5, 0.5, 0.5], ["Ga", "4m", 0, 0.5, 0.2555], ["Se", "4n", 0.232, 0.232, 0.3896], ["Se", "4n", 0.2718, 0.2718, 0.8649]], "relaxed_in": "r²SCAN+rVV10", "before_relaxation": {"source": "a calculated one, made by putting other elements into a structure from the Materials Project or the Crystallography Open Database and relaxing it with the learned potential PET-OMat", "space_group": "P-42m", "cell": {"a": 5.553, "c": 11.788}, "sites": [["Ag", "1a", 0, 0, 0], ["Ga", "1b", 0.5, 0.5, 0.5], ["Ga", "4m", 0, 0.5, 0.2571], ["Se", "4n", 0.2328, 0.2328, 0.3903], ["Se", "4n", 0.2687, 0.2687, 0.8626]]}}, "values": {"formation_energy_eV_per_atom": -0.637, "energy_above_hull_meV_per_atom": 6, "cohesive_energy_eV_per_atom": 3.49, "band_gap_eV": 0.91, "gap_is_direct": false, "least_direct_gap_eV": 1.14, "density_g_per_cm3": 5.28, "volume_Å3_per_atom": 24.46, "magnetic_order": "none", "dimensions_of_bonding": 3, "is_polar": false, "nearest_neighbours_Å": {"Ga–Se": 2.38, "Ag–Se": 2.61}, "neighbours": {"Ag": "4 Se at 2.61 Å [AgSe₄ tetrahedron]", "Ga1": "4 Se at 2.43 Å [GaSe₄ tetrahedron, angles 106 to 117°]", "Ga2": "4 Se (2 at 2.38 and 2 at 2.47 Å) [GaSe₄ tetrahedron, angles 103 to 112°]", "Se1": "3 Ga (1 at 2.43 and 2 at 2.47 Å)", "Se2": "2 Ga at 2.38 Å and 1 Ag at 2.61 Å"}, "shortest_distances_of_other_pairs_Å": {"Ga–Ga": 3.85}, "lowest_mixture_of_other_formulas": [{"formula": "Ga2Se3", "space_group": "Cc", "share_of_atoms": 0.714, "formation_energy_eV_per_atom": -0.694, "structure_is_from": "the Materials Project"}, {"formula": "AgGaSe2", "space_group": "I-42d", "share_of_atoms": 0.286, "formation_energy_eV_per_atom": -0.515, "structure_is_from": "the Materials Project"}], "energy_above_that_mixture_meV_per_atom": 6}, "notes_on_the_results": {"notes": ["Through its 4 Se, Ag shares corners with 8 Ga. Through its 4 Se, Ga1 shares corners with 8 Ga (Ga–Se–Ga 106°). Through its 4 Se, Ga2 shares corners with 2 Ag and 6 Ga (Ga–Se–Ga 102 to 108°).", "Another structure of this formula, one built by analogy with a form of AgIn₅Se₈, in space group C2, lies 1 meV per atom below the crystal, which counts as a tie, and has nearly the same volume.", "The relaxed crystal is itself among the listed phases, one built by analogy with a form of AgIn₅Se₈.", "No moments survive from a start with parallel spins.", "The band gap is indirect, from A to Γ. The least direct gap lies at Γ."]}, "run_times": {"relaxation_and_ground_state": ["The learned potential PET-MAD, first guess at the structure, which DFT may not use (14 atoms): 20 s on 4 vCPUs (AMD EPYC).", "r²SCAN+rVV10 single point, 2 runs (14 atoms): 22 s (32 k-points, spin-polarised) and 25 s (128 k-points) on 4 vCPUs (AMD EPYC).", "r²SCAN+rVV10 relaxation (14 atoms, 64 k-points, 6 steps): 17 s on 16 vCPUs (AMD EPYC).", "r²SCAN+rVV10 single point with band energies (14 atoms, 64 k-points, bands at 63 k-points): 21 s on 16 vCPUs (AMD EPYC).", "r²SCAN+rVV10 single point with band energies (14 atoms, 64 k-points, bands at 17 k-points): 26 s on 4 vCPUs (AMD EPYC).", "Together these used 16 vCPU-minutes."]}}